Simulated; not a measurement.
{"formula": "Nb2O2(SO4)3", "space_group": "Pna2_1", "property": "point defect", "of": {"defect": "Ti on Nb's site", "site": ["Nb", "4a", 0.1193, 0.6205, 0.0459]}, "method": {"name": "HSE06 supercell at one k-point, with the atoms held where r²SCAN left them after a search in PBEsol, and corrected for its size", "program": "VASP 6.6.1, with our DFT code for the band gap and the permittivities, and pydefect 0.10.1 for the correction"}, "notes": ["VASP then ran HSE06 on five of the defect's structures and on the perfect cell, with the atoms held. Those are the states that were stable in r²SCAN or might become so, with any other spin that lay lowest in PBEsol but that neither of the two could hold, and the hybrid hasn't tested any other charge. The valence-band top is the perfect cell's highest level, moved by r²SCAN's step from its k-point to the true top, and the gap of 4.7 eV is HSE06's by our DFT code.", "Where Ti has a partly filled d or f shell, its levels are less sure, since its structures and spins come from semilocal functionals, and a hybrid too can misplace such a shell.", "This Ti has no valence electron left to give once the defect's charge is −1, so at +1 the further holes are on the host's atoms. Only the nearest neighbours are listed, so longer bonds may be left out.", "In such a compound of Nb, HSE06's gap may be too wide as well as too narrow, and the levels' depths err with it.", "The remaining notes are on the crystal's structure and ground state.", "In a wide-gap oxide of Ti, V, Nb, Ta, Mo or W, the gap in r²SCAN is typically 0 to 15% below the measured edge of absorption, by our tests."], "caution": "Some of these results are doubtful; see the notes after them.", "structure": {"cell": {"a": 9.964, "b": 11.889, "c": 8.686}, "sites": [["Nb", "4a", 0.0646, 0.1242, 0], ["Nb", "4a", 0.1193, 0.6205, 0.0459], ["S", "4a", 0.0542, 0.1392, 0.4323], ["S", "4a", 0.1675, 0.496, 0.6546], ["S", "4a", 0.2413, 0.3562, 0.1101], ["O", "4a", 0.0074, 0.0389, 0.5185], ["O", "4a", 0.0386, 0.7667, 0.9661], ["O", "4a", 0.0533, 0.4615, 0.5463], ["O", "4a", 0.0581, 0.1161, 0.2694], ["O", "4a", 0.0691, 0.1312, 0.8069], ["O", "4a", 0.1141, 0.5739, 0.7689], ["O", "4a", 0.1234, 0.6497, 0.2348], ["O", "4a", 0.1282, 0.8218, 0.5386], ["O", "4a", 0.137, 0.281, 0.0421], ["O", "4a", 0.1869, 0.1733, 0.4917], ["O", "4a", 0.2121, 0.4693, 0.0445], ["O", "4a", 0.2368, 0.3996, 0.7109], ["O", "4a", 0.2425, 0.3546, 0.2736], ["O", "4a", 0.2459, 0.0627, 0.0427]], "relaxed_in": "r²SCAN", "starting_structure": "a measured one from the Crystallography Open Database"}, "values": {"host_band_gap_eV": 4.75, "stable_charges": [2, 1, -1], "further_charges_may_be_stable": true, "transition_levels": [{"charges": "+2/+1", "above_valence_band_eV": 1.27, "below_conduction_band_eV": 3.47}, {"charges": "+1/-1", "above_valence_band_eV": 1.43, "below_conduction_band_eV": 3.31}]}, "ground_state": {"method": "r²SCAN", "program": "our DFT code", "energy_above_hull_meV_per_atom": 0, "magnetic_order": "none"}, "notes_on_the_results": {"notes": ["Charges from +3 to −1 were calculated, in a supercell of 76 atoms whose images lie 8.7 Å apart. There, at one mean-value k-point, away from Γ, VASP relaxed 19 defect structures with PBEsol, and then, with r²SCAN, the best at each charge that the defect held. A relaxation stops, often at its first step in the second functional, once it is predicted to gain under 4 meV more in the first or 8 meV in the second, and that gain is counted. One that runs out of steps may have up to 50 meV left. The size correction (after Kumagai and Oba) uses a static permittivity of 5.2 to 10.8 by axis. Of two sites it is on the one that is lowest at a charge of −1, by 0.03 eV in PBEsol. Its other charges were started only there, and on another site its levels may differ.", "As the Fermi level rises through the gap, the defect's charge goes from +2 to +1, then −1. (+2/+1) lies 1.27 eV above the valence-band top and 3.47 eV below the conduction-band bottom. (+1/−1) lies 1.43 eV above the valence-band top and 3.31 eV below the conduction-band bottom. It takes more than one electron at once, but there the charge 0 lies 0.02 eV higher, so near that a negative U isn't shown.", "Counting from the valence-band top, the study from r²SCAN's energies, in the same gap, has (+2/+1) at 1.41 eV; (+1/0) at 1.42 eV; (0/−1) at 1.55 eV.", "At a charge of −1, it has 4 O at 1.62 to 2.05 Å, where Nb had 4 O at 1.68 to 2.04 Å. At a charge of +1, it has 6 O at 1.87 to 2.17 Å, where Nb had 5 O at 1.68 to 2.08 Å, and lies 0.6 Å off the site, and one O atom has moved 1.1 Å off its site, and two O have formed a bond of 1.49 Å. At a charge of +2, with one unpaired electron and 93% of the atoms' spin on two O, it has 5 O at 1.85 to 2.02 Å, where Nb had 5 O at 1.68 to 2.08 Å (of which 1 O is now 2.31 Å away), and lies 0.3 Å off the site, and 2 O atoms have moved 0.9 Å off their sites, and two O have formed a bond of 1.31 Å.", "At a charge of +2, HSE06 leaves a force of 1.4 eV/Å, net of any in the perfect cell, on an atom, so that state might gain up to some tenths of an eV by relaxing."], "on_the_method": {"known_error": "Only two deep acceptors' levels were checked, which were 0.06 and 0.13 eV deeper than measured."}}, "run_times": {"this_property": ["Our DFT code, r²SCAN single point (76 atoms, 12 k-points): 90 s on 4 vCPUs (Intel Xeon Platinum 8124M).", "Our DFT code, HSE06 single point with band energies (76 atoms, 4 k-points, bands at 3 k-points): 6.2 min on 32 vCPUs (Intel Xeon).", "Our DFT code, r²SCAN single point with band energies (76 atoms, 24 k-points, bands at 4 k-points): 94 s on 4 vCPUs (Intel Xeon 6975P-C).", "Our DFT code, r²SCAN DFPT Γ-point phonons, permittivity and Born charges with their ground state (76 atoms, 12 k-points, further k-points of its own for the field's response): 11 min on 16 vCPUs (Intel Xeon 6975P-C).", "pydefect, finite-size charge corrections, 24 runs: 2 to 3 s each on 4 vCPUs, summing to 53 s.", "Its runs, timed or not, include those on the perfect crystal, and the semilocal search for the defect's structures."]}}